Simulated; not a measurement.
{"formula": "NiNb2O6", "space_group": "Pbcn", "property": "lattice thermal conductivity", "of": {"temperature_K": 300}, "method": {"name": "the phonons' Boltzmann equation with three-phonon, four-phonon and isotope scattering but none by spins, and wave-like tunnelling between branches, on forces from r²SCAN+U", "program": "The DFT code, phono3py 4.13 and FourPhonon 1.3, with our own scripts for the force constants", "known_error": "In our test of r²SCAN near 300 K on 44 crystals that are bonded in three dimensions, it lay typically 13% above single crystals' measured values and 50% above polycrystals', and one in ten was off by a factor of 2. None of those was a metal or a magnet, or held hydrogen."}, "notes": ["The conductivity is a mean over directions, for the perfect lattice as it is at 0 K, whether or not that survives to this temperature.", "The force constants were fitted to the forces in 40 randomly displaced supercells, with Born charges found by perturbation theory with PBEsol+U, on the crystal as relaxed in that.", "The forces are those of the ferromagnetic state that was calculated, at 0 K. Heat that the spins carry is left out, and so is their scattering of phonons. That scattering would lower the lattice's part, above all where the spins are disordered. In our test at 300 K, MnF₂, MnO and MnTe, and NiO and Fe₂O₃ with a U, came out at 0.7 to 1.4 times their measured conductivities, but Cr₂O₃ at 3.4 times.", "The strongest bonds set the cubic forces' share, which says little of a loosely held atom.", "The carriers' medians are weighted by the heat that each mode carries, and that of the free path needn't be the product of the other two. These medians follow whichever modes still carry the heat, so more scattering can raise them.", "Branches are counted from the lowest at each wavevector.", "The phonons' mesh has 147 wavevectors, and a listed mode's share of the heat is that of all its equivalent wavevectors together. The modes nearest Γ also stand for the longer waves that the mesh misses, so their shares, and those of the lowest frequencies, depend on the mesh.", "Tunnelling between branches is in the conductivity, and is left out of the shares of the heat and of the medians. Tunnelling isn't calculated again for any figure in grains, with one isotope or without four-phonon scattering.", "The grains' walls are taken to scatter every phonon.", "The heat capacity and the diffusivity too are the vibrations' alone.", "Wavevectors q are in the reciprocal axes of the conventional cell.", "The remaining notes are on the crystal's structure and ground state.", "In our tests on oxides of divalent Mn or Ni, the gap in r²SCAN with a U was mostly too narrow, by up to 1.8 eV.", "r²SCAN+U can choose the wrong magnetic order, or give one to a crystal that really has none."], "caution": "The crystal's structure or ground state is in some doubt; see the notes after the results.", "structure": {"cell": {"a": 14.085, "b": 5.701, "c": 5.021}, "sites": [["Ni", "4c", 0, 0.1546, 0.25], ["Nb", "8d", 0.1589, 0.3173, 0.7456], ["O", "8d", 0.0787, 0.1155, 0.9109], ["O", "8d", 0.0945, 0.3929, 0.4214], ["O", "8d", 0.2442, 0.3763, 0.0751]], "relaxed_in": "r²SCAN+U (U = 2.4 eV on Ni)", "starting_structure": "a measured one from the Crystallography Open Database"}, "values": {"conductivity_W_per_m_K": 6.6, "conductivity_by_axis_W_per_m_K": {"a": 5.6, "b": 5.8, "c": 8.5}, "isotopically_pure_conductivity_W_per_m_K": 6.7, "conductivity_in_100_nm_grains_W_per_m_K": 4.5, "lattice_thermal_diffusivity_mm2_per_s": 2.4, "isochoric_heat_capacity_MJ_per_m3_K": 2.77, "heat_carriers": {"median_free_path_nm": 39, "median_speed_km_per_s": 3.2, "median_lifetime_ps": 9.7, "percent_of_heat_capacity_that_carries_half_the_heat": 0.72}, "frequency_below_which_heat_is_carried_cm-1": {"50%": 69, "90%": 196}, "percent_of_heat_by_frequency_cm-1": {"0 to 50": 27, "50 to 100": 43, "100 to 150": 13, "150 to 200": 7, "200 to 250": 4, "250 to 300": 2, "over 300": 4}, "percent_of_heat_by_branch": {"1": 25, "2": 20, "3": 18, "4": 4, "5": 8, "6": 3, "7 to 108": 23}, "modes_that_carry_the_most_heat": [{"branch": 3, "at": "q = (1/3, 0, 0)", "equivalent_wavevectors": 2, "frequency_cm-1": 51, "speed_km_per_s": 6.1, "lifetime_ps": 30, "percent_of_heat": 4.5}, {"branch": 1, "at": "q = (1/3, 0, 1/7)", "equivalent_wavevectors": 4, "frequency_cm-1": 42, "speed_km_per_s": 3.3, "lifetime_ps": 48, "percent_of_heat": 4.1}, {"branch": 1, "at": "q = (1/3, 1/7, 0)", "equivalent_wavevectors": 4, "frequency_cm-1": 36, "speed_km_per_s": 3.1, "lifetime_ps": 60, "percent_of_heat": 4.0}, {"branch": 3, "at": "q = (0, 0, 1/7)", "equivalent_wavevectors": 2, "frequency_cm-1": 66, "speed_km_per_s": 6.4, "lifetime_ps": 17, "percent_of_heat": 3.4}, {"branch": 1, "at": "q = (1/3, 1/7, 1/7)", "equivalent_wavevectors": 8, "frequency_cm-1": 50, "speed_km_per_s": 3.3, "lifetime_ps": 22, "percent_of_heat": 3.2}, {"branch": 2, "at": "q = (1/3, 0, 0)", "equivalent_wavevectors": 2, "frequency_cm-1": 33, "speed_km_per_s": 4.0, "lifetime_ps": 43, "percent_of_heat": 2.9}, {"branch": 1, "at": "q = (0, 1/7, 1/7)", "equivalent_wavevectors": 4, "frequency_cm-1": 47, "speed_km_per_s": 3.6, "lifetime_ps": 27, "percent_of_heat": 2.7}, {"branch": 3, "at": "q = (0, 1/7, 0)", "equivalent_wavevectors": 2, "frequency_cm-1": 53, "speed_km_per_s": 6.1, "lifetime_ps": 18, "percent_of_heat": 2.6}], "heat_capacity_weighted_anharmonic_linewidth_percent_of_frequency": 1.8, "cubic_forces_at_classical_thermal_displacements_percent_of_harmonic": 14, "four_phonon_percent_of_heat_carrying_phonons_scattering": 3, "tunnelling_percent_of_conductivity": 9}, "ground_state": {"method": "r²SCAN+U", "program": "dft", "energy_above_hull_meV_per_atom": 0, "magnetic_order": "ferromagnetic", "kind_of_order_is_decided_in_this_method": false}, "notes_on_the_results": {"notes": ["The conductivity would be 3% higher without four-phonon scattering, and unchanged in the relaxation-time approximation.", "Our own correction for the longest sound waves, which phono3py's mesh samples poorly, gives 17% of the conductivity.", "A separate calculation of its harmonic spectrum, by frozen waves, found no imaginary mode at its own wavevectors.", "The remaining notes are on the crystal's structure and ground state.", "The magnetic order is undecided, since the lowest states are too close to rank with confidence.", "The gap depends on the order: in r²SCAN+U and on the same k-points, another state, with opposed spins and no net moment, has a gap that is 0.15 eV wider."]}, "run_times": {"this_property": ["Drawing of randomly displaced supercells: 2 s on 4 vCPUs (AMD EPYC).", "r²SCAN+U single point, 10 runs (spin-polarised): from 4 s (108 atoms, 4 k-points) to 7 s (180 atoms, 6 k-points) on one H100 GPU, summing to 52 s.", "r²SCAN+U single point, 26 runs (spin-polarised): from 25 s (108 atoms, 3 k-points) to 4.5 min (180 atoms, 6 k-points) on 16 vCPUs, summing to 32 min.", "r²SCAN+U single point, 8 runs (spin-polarised): from 1.7 min to 7.4 min (both of those: 108 atoms, 4 k-points) on 4 vCPUs, summing to 29 min.", "PBEsol+U single point, 2 runs (36 atoms, spin-polarised): 43 s (24 k-points) and 73 s (100 k-points) on 4 vCPUs (Intel Xeon).", "PBEsol+U relaxation (36 atoms, 24 k-points, spin-polarised, 6 steps): 34 s on 4 vCPUs (AMD EPYC 9R45).", "PBEsol+U single point with band energies, 2 runs (36 atoms, 100 k-points, spin-polarised): 85 s (bands at 49 k-points) and 2.2 min (bands at 21 k-points) on 4 vCPUs (Intel Xeon).", "PBEsol+U single point with band energies (36 atoms, 100 k-points, bands at 10 k-points, spin-polarised): 18 s on 16 vCPUs (AMD EPYC).", "PBEsol+U DFPT permittivity and Born charges with their ground state (36 atoms, 24 k-points, 96-point k-mesh for the field's response in a reduced basis, spin-polarised): 3.1 min on one H100 GPU.", "phono3py and FourPhonon, phonon Boltzmann transport with three-phonon scattering and randomly sampled four-phonon processes, after a fit of force constants to given forces (36 atoms, 147 three-phonon q-points): 12 min on 16 vCPUs (AMD EPYC).", "Together these used 14 vCPU-hours and 3.9 min of an H100."]}}